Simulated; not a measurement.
{"formula": "La2Hf2O7", "space_group": "P2_1", "property": "vacancy", "of": {"defect": "La vacancy", "site": ["La", "2a", 0.2278, 0.4459, 0.4052], "charge": 0}, "method": {"name": "r²SCAN supercell, relaxed in a fixed cell", "program": "dft", "known_error": "In 25 pure metals the vacancy's energy was 0.3 eV from the measured one on average and up to 1.1 eV off, and five vacancies other than O's in compounds with a gap were 0.2 to 1.1 eV too low; no alloy or metallic compound was checked, and of magnetic compounds only two oxides, whose O vacancies were 0.3 and 0.9 eV too high."}, "notes": ["It is in a supercell of 88 atoms that repeats every 9.9 Å.", "In the compound the chemical potential of La is at most its element's, and wherever it is lower, the vacancy costs less by as much.", "Only the neutral defect was calculated, though in a crystal with a gap a charged one may cost less.", "An element's sites are numbered in the order in which the structure lists them.", "The values leave out spin–orbit coupling.", "The remaining notes are on the crystal's structure and ground state.", "The gap in r²SCAN is typically 20 to 30% too narrow, by our tests."], "caution": "Some of these results are doubtful; see the notes after them.", "values": {"formation_energy_with_its_atom_put_in_its_element_eV": 13.05, "the_same_with_no_atom_moved_eV": 15.28, "element_as": "double hcp La (space group P6_3/mmc)", "change_of_net_moment_muB": 1.0}, "structure": {"cell": {"a": 8.038, "b": 5.726, "c": 13.765, "beta": 98.4}, "sites": [["La", "2a", 0.1425, 0, 0.069], ["La", "2a", 0.2278, 0.4459, 0.4052], ["La", "2a", 0.2815, 0.9353, 0.6204], ["La", "2a", 0.3566, 0.441, 0.9014], ["Hf", "2a", 0.0294, 0.4462, 0.6141], ["Hf", "2a", 0.0769, 0.9481, 0.8173], ["Hf", "2a", 0.4163, 0.4544, 0.1792], ["Hf", "2a", 0.4729, 0.9464, 0.3836], ["O", "2a", 0.0165, 0.1322, 0.6816], ["O", "2a", 0.0485, 0.7262, 0.5167], ["O", "2a", 0.0852, 0.2183, 0.9137], ["O", "2a", 0.1184, 0.6634, 0.7219], ["O", "2a", 0.1283, 0.7259, 0.9295], ["O", "2a", 0.1753, 0.3622, 0.1986], ["O", "2a", 0.2245, 0.0196, 0.3953], ["O", "2a", 0.2712, 0.3574, 0.5849], ["O", "2a", 0.3255, 0.0446, 0.802], ["O", "2a", 0.3774, 0.7514, 0.1067], ["O", "2a", 0.4078, 0.2444, 0.0595], ["O", "2a", 0.4293, 0.6257, 0.3206], ["O", "2a", 0.461, 0.7261, 0.5182], ["O", "2a", 0.4924, 0.6596, 0.7255]], "relaxed_in": "r²SCAN", "starting_structure": "a calculated one from the Materials Project"}, "ground_state": {"method": "r²SCAN", "program": "dft", "energy_above_hull_meV_per_atom": 40, "magnetic_order": "none"}, "notes_on_the_results": {"notes": ["Those differ slightly, which adds to the error of any difference between the runs, and can by itself fail a check.", "Of the sites that DFT relaxed, the cheapest is La2.", "Relaxing moves the nearest atoms: 6 O by between 0.70 Å inwards and 0.26 Å outwards. That counts only the distance from the site, and the whole move is up to 1.31 Å. The distances that shorten by 0.4 Å or more, to under 3.6 Å, are 1 Hf–O from 3.94 to 2.22 Å, 1 O–O from 2.76 to 1.33 Å, 1 Hf–O from 4.16 to 3.10 Å, 1 O–O from 3.34 to 2.69 Å, 1 O–O from 3.22 to 2.82 Å, 1 O–O from 4.59 to 3.19 Å and 3 more, which may include new bonds. One further O atom moves by 1.5 Å.", "The crystal's gap in r²SCAN is 4.83 eV, and the vacancy leaves 1.0 empty states in it, about 0.7 eV above the valence band.", "Many real oxides, nitrides and halides trap a hole on one or two anions beside a cation's vacancy, and a functional without exact exchange tends to spread it. So such a vacancy's empty levels may lie much deeper in the gap, and nothing here shows that it is a shallow acceptor.", "A learned potential (PET-OMat) gave DFT its first guesses. It also pushed the atoms around this vacancy to look for other minima, and the lowest that it reached in that way led DFT to the form that counts. Such a search can miss a still lower one. 16 further starting structures for DFT, on two of the sites, had a new bond between two of the vacancy's anions, or one anion moved into the empty site. Those gave no clearly lower form. Also relaxed: La3 from a pushed guess, 0.18 eV higher (its largest move is O's 0.85 Å and its shortest new contact is O–O at 1.33 Å); La2 from a starting structure with an anion in the empty site, 0.34 eV higher (its largest move is O's 1.15 Å and its shortest new contact is O–O at 1.33 Å); La2 from its first guess, 0.38 eV higher (its largest move is O's 0.36 Å); La3 from a starting structure with an anion in the empty site, 0.39 eV higher; La2 from a starting structure with bonded anions, 0.50 eV higher; La2 from a starting structure with an anion in the empty site, 0.65 eV higher; La3 from a starting structure with bonded anions, 0.66 eV higher; La3 from its first guess, 0.74 eV higher; La3 from a starting structure with bonded anions, 0.85 eV higher; La3 from a starting structure with bonded anions, 0.94 eV higher; La2 from a starting structure with an anion in the empty site, 1.02 eV higher; La3 from a starting structure with bonded anions, 1.20 eV higher; and 2 more. Further sites were relaxed only with that potential, which puts La1 and La4 higher, though it can misrank them.", "The remaining notes are on the crystal's structure and ground state.", "The crystal lies 40 meV per atom above another structure of this formula, one from the Materials Project in space group Fd-3m."]}, "run_times": {"this_property": ["The learned potential PET-OMat, relaxations of a supercell with a vacancy (87 atoms, 4 defect positions): 81 s on 16 vCPUs (Intel Xeon).", "r²SCAN relaxation in a fixed cell, 45 runs (9 k-points): from 1.8 min (87 atoms, 6 steps) to 25 min (87 atoms, spin-polarised, 20 steps) on 16 vCPUs (Intel Xeon), summing to 4.7 h.", "r²SCAN single point, 51 runs: from 25 s (44 atoms, 32 k-points) to 7.0 min (87 atoms, 16 k-points, spin-polarised) on 16 vCPUs (Intel Xeon), summing to 2.1 h.", "r²SCAN single point, 2 runs (87 atoms, 9 k-points, spin-polarised): 8.9 to 9.2 min each on 16 vCPUs (Intel Xeon).", "Together these used 113 vCPU-hours.", "Its runs, timed or not, include those on the perfect crystal, but not any shared ones behind its element's energy."]}}